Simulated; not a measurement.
{"formula": "MgGeSb2", "space_group": "I-42d", "property": "point defect", "of": {"defect": "As on Ge's site"}, "method": {"name": "HSE06 supercell at one k-point, with the atoms held where r²SCAN+rVV10 left them after a search in PBEsol, and corrected for its size", "program": "VASP 6.6.1, with our DFT code for the band gap and the permittivities, our DFT code for the step to the valence-band top, and pydefect 0.10.1 for the correction", "known_error": "Twenty donors' levels were 0.13 eV from measured ones on average, but the eight deeper than 0.1 eV were 0.3 off and the worst 1.2. Any check of this hybrid's levels against measurement, here or in the notes, used r²SCAN's step from the supercell's highest filled level to the valence-band top. None was repeated with the hybrid's own step, which is used here. That step is calculated in our DFT code, and is taken to be the same in VASP."}, "notes": ["Charges from +1 to −1 were calculated, in a supercell of 48 atoms whose images lie 11.8 Å apart. There, at one mean-value k-point, away from Γ, VASP relaxed eleven defect structures with PBEsol, and then, with r²SCAN+rVV10, the best at each charge that the defect held. A relaxation stops, often at its first step in the second functional, once it is predicted to gain under 4 meV more in the first or 8 meV in the second, and that gain is counted. One that runs out of steps may have up to 50 meV left. The size correction (after Kumagai and Oba) uses a static permittivity of 14.1 to 14.9 by axis.", "Only the nearest neighbours are listed, so longer bonds may be left out.", "The remaining notes are on the crystal's structure and ground state.", "Without spin–orbit coupling, a narrow gap in r²SCAN+rVV10 of a compound of Sb, Te, Hg or Tl can be too wide as well as too narrow.", "With spin–orbit coupling a gap in r²SCAN+rVV10 is usually too narrow, so it needn't be nearer the real one than the gap without."], "structure": {"cell": {"a": 6.41, "c": 12.089}, "sites": [["Mg", "4a", 0, 0, 0], ["Ge", "4b", 0, 0, 0.5], ["Sb", "8d", 0.2717, 0.25, 0.125]], "relaxed_in": "r²SCAN+rVV10", "starting_structure": "a calculated one from the Alexandria database"}, "values": {"host_band_gap_eV": 1.0, "stable_charges": [1, 0], "transition_levels": [{"charges": "+1/0", "above_valence_band_eV": 0.63, "below_conduction_band_eV": 0.37}]}, "ground_state": {"method": "r²SCAN+rVV10", "program": "our DFT code", "energy_above_hull_meV_per_atom": 94, "magnetic_order": "none"}, "notes_on_the_results": {"notes": ["VASP then ran HSE06 on three of the defect's structures and on the perfect cell, with the atoms held. Those are the states that were stable in r²SCAN or might become so, and the hybrid hasn't tested any other charge. The valence-band top is the perfect cell's highest level, moved by HSE06's own step from its k-point to the true top, and the gap of 1.0 eV is HSE06's by our DFT code. These values leave out spin–orbit coupling, which narrows the ground state's gap by 0.16 eV. The step from the perfect cell's highest filled level to the valence-band top is 0.39 eV, by two HSE06 runs in our DFT code on r²SCAN+rVV10's structures: the perfect supercell at its one k-point, and the crystal's own cell on a k-mesh. Having only one k-point shifts that level, usually downwards through the exact exchange, and counting the step from it cancels that error.", "As the Fermi level rises through the gap, the defect's charge goes from +1 to 0. (+1/0) lies 0.63 eV above the valence-band top and 0.37 eV below the conduction-band bottom. No negative state was found to be stable in the gap (though the crossing (0/−1) lies only 0.02 eV inside the conduction band).", "Counting from the valence-band top, the study from r²SCAN+rVV10's energies, in the same gap, has (+1/0) at 0.54 eV; (0/−1) at 0.86 eV.", "At a charge of +1, it has 4 Sb at 2.68 Å, where Ge had 4 Sb at 2.64 Å. At a charge of 0, with one unpaired electron and 76% of the atoms' spin on four Sb and one As, it has 4 Sb at 2.72 Å, where Ge had 4 Sb at 2.64 Å."]}, "run_times": {"this_property": ["Our DFT code, r²SCAN single point, 2 runs (8 atoms): 8 s (36 k-points) and 11 s (147 k-points) on 4 vCPUs (AMD EPYC).", "Our DFT code, r²SCAN single point with band energies, 2 runs (8 atoms, 5×5×5 k-mesh): 9 s (bands at 7 k-points) and 21 s (bands at 61 k-points) on 4 vCPUs (AMD EPYC).", "Our DFT code, HSE06 single point with band energies (8 atoms, 75 k-points, bands at 3 k-points): 64 s on 16 vCPUs (AMD EPYC).", "Our DFT code, r²SCAN single point with band energies (8 atoms, 75 k-points, bands at 4 k-points): 7 s on 4 vCPUs (AMD EPYC).", "Our DFT code, r²SCAN DFPT Γ-point phonons, permittivity and Born charges with their ground state (8 atoms, 147 k-points, further k-points of its own for the field's response): 59 s on 16 vCPUs (AMD EPYC).", "pydefect, finite-size charge corrections, 15 runs: 2 to 3 s each on 4 vCPUs (AMD EPYC), summing to 35 s.", "Our DFT code, HSE06 single point of the perfect supercell for the step to the valence-band top (48 atoms, 1 k-point): 10 s on 16 vCPUs (Intel Xeon).", "Our DFT code, HSE06 single point with band edges for the step to the valence-band top (8 atoms, 100 k-points): 11 s on 16 vCPUs (Intel Xeon).", "Its runs, timed or not, include those on the perfect crystal, and the semilocal search for the defect's structures."]}}